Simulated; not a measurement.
{"formula": "AgCuHgGeSe4", "space_group": "I-4", "property": "lattice thermal conductivity", "of": {"temperature_K": 300}, "method": {"name": "the phonons' Boltzmann equation with three-phonon, four-phonon and isotope scattering but none by electrons, and wave-like tunnelling between branches, on forces from r²SCAN+rVV10", "program": "The DFT code, phono3py 4.13 and FourPhonon 1.3, with our own scripts for the force constants", "known_error": "In our test of r²SCAN near 300 K on 7 crystals with such strongly damped phonons, it was typically a factor of 1.4 from the measured value, and mostly too low. None of those was a metal or a magnet, or held hydrogen."}, "notes": ["Ag and Cu are ordered here on sites with like surroundings, over which a real sample may mix them at random. The conductivity is the ordered model's. Scattering by disorder is left out, so the disordered alloy's may be several times lower, above all where it mixes unlike masses.", "The conductivity is a mean over directions, for the perfect lattice as it is at 0 K, whether or not that survives to this temperature.", "The force constants were fitted to the forces in 178 randomly displaced supercells, without the long-range forces of Born charges, which need a gap.", "The strongest bonds set the cubic forces' share, which says little of a loosely held atom.", "The carriers' medians are weighted by the heat that each mode carries, and that of the free path needn't be the product of the other two. These medians follow whichever modes still carry the heat, so more scattering can raise them.", "Branches are counted from the lowest at each wavevector.", "The phonons' mesh has 1,210 wavevectors, and a listed mode's share of the heat is that of all its equivalent wavevectors together. The modes nearest Γ also stand for the longer waves that the mesh misses, so their shares, and those of the lowest frequencies, depend on the mesh. The four-phonon rates are sampled at random, so the lifetime and share of a mode that is scattered mostly that way can be far off.", "Tunnelling between branches is in the conductivity, and is left out of the shares of the heat and of the medians.", "The grains' walls are taken to scatter every phonon. The values by axis within one grain have the bulk crystal's tunnelling.", "The heat capacity and the diffusivity too are the vibrations' alone.", "The supercells' electrons are smeared by 0.2 eV, which weakens any anomaly that comes from the Fermi surface.", "Wavevectors q are in the reciprocal axes of the conventional cell.", "The values leave out spin–orbit coupling.", "The remaining notes are on the crystal's structure and ground state.", "r²SCAN+rVV10 puts Cu's and Ag's filled d levels too high, so such a compound's gap is typically 0.6 to 1.1 eV too narrow, and can close."], "caution": "Some of these results are doubtful; see the notes after them.", "structure": {"cell": {"a": 5.894, "c": 11.236}, "sites": [["Ag", "2a", 0, 0, 0], ["Cu", "2b", 0, 0, 0.5], ["Hg", "2c", 0, 0.5, 0.25], ["Ge", "2d", 0, 0.5, 0.75], ["Se", "8g", 0.2117, 0.2559, 0.6209]], "relaxed_in": "r²SCAN+rVV10", "starting_structure": "a calculated one from the Open Quantum Materials Database"}, "values": {"conductivity_W_per_m_K": 0.61, "conductivity_by_axis_W_per_m_K": {"a": 0.65, "b": 0.65, "c": 0.54}, "isotopically_pure_conductivity_W_per_m_K": 0.62, "conductivity_in_100_nm_grains_W_per_m_K": 0.52, "conductivity_by_axis_within_one_100_nm_grain_W_per_m_K": {"a": 0.55, "b": 0.55, "c": 0.45}, "frequency_below_which_heat_is_carried_in_100_nm_grains_cm-1": {"50%": 32, "90%": 97}, "percent_of_heat_by_the_lowest_three_branches_in_100_nm_grains": 45, "lattice_thermal_diffusivity_mm2_per_s": 0.37, "isochoric_heat_capacity_MJ_per_m3_K": 1.63, "heat_carriers": {"median_free_path_nm": 7.5, "median_speed_km_per_s": 1.3, "median_lifetime_ps": 6.7, "percent_of_heat_capacity_that_carries_half_the_heat": 0.82}, "frequency_below_which_heat_is_carried_cm-1": {"50%": 28, "90%": 92}, "percent_of_heat_by_frequency_cm-1": {"0 to 20": 42, "20 to 40": 25, "40 to 60": 11, "60 to 80": 5, "80 to 100": 11, "100 to 120": 3, "over 120": 4}, "percent_of_heat_by_branch": {"1": 27, "2": 19, "3": 7, "4": 4, "5": 12, "6": 6, "7 to 24": 25}, "modes_that_carry_the_most_heat": [{"branch": 1, "at": "q = (1/11, 0, 1/5)", "equivalent_wavevectors": 8, "frequency_cm-1": 9, "speed_km_per_s": 1.2, "lifetime_ps": 77, "percent_of_heat": 4.8}, {"branch": 2, "at": "q = (1/11, 0, 0)", "equivalent_wavevectors": 4, "frequency_cm-1": 10, "speed_km_per_s": 1.9, "lifetime_ps": 54, "percent_of_heat": 4.5}, {"branch": 1, "at": "q = (1/11, 0, 0)", "equivalent_wavevectors": 4, "frequency_cm-1": 9, "speed_km_per_s": 1.8, "lifetime_ps": 44, "percent_of_heat": 3.4}, {"branch": 5, "at": "q = (1/11, 0, 1/5)", "equivalent_wavevectors": 8, "frequency_cm-1": 28, "speed_km_per_s": 2.6, "lifetime_ps": 9.0, "percent_of_heat": 2.8}, {"branch": 1, "at": "q = (1/11, 1/11, 1/5)", "equivalent_wavevectors": 8, "frequency_cm-1": 13, "speed_km_per_s": 1.2, "lifetime_ps": 42, "percent_of_heat": 2.7}, {"branch": 1, "at": "q = (1/11, 1/11, 0)", "equivalent_wavevectors": 4, "frequency_cm-1": 9, "speed_km_per_s": 1.3, "lifetime_ps": 74, "percent_of_heat": 2.6}, {"branch": 2, "at": "q = (1/11, 0, 1/5)", "equivalent_wavevectors": 8, "frequency_cm-1": 14, "speed_km_per_s": 1.6, "lifetime_ps": 21, "percent_of_heat": 2.5}, {"branch": 2, "at": "q = (1/11, 1/11, 1/5)", "equivalent_wavevectors": 8, "frequency_cm-1": 14, "speed_km_per_s": 1.4, "lifetime_ps": 31, "percent_of_heat": 2.4}], "heat_capacity_weighted_anharmonic_linewidth_percent_of_frequency": 6.0, "cubic_forces_at_classical_thermal_displacements_percent_of_harmonic": 24, "four_phonon_percent_of_heat_carrying_phonons_scattering": 33, "tunnelling_percent_of_conductivity": 19}, "ground_state": {"method": "r²SCAN+rVV10", "program": "dft", "energy_above_hull_meV_per_atom": 12, "magnetic_order": "none"}, "notes_on_the_results": {"notes": ["In r²SCAN+rVV10 the crystal has no gap, or one of under 0.1 eV. Heat that electrons carry, which is most of a good metal's, is left out, and so is their scattering of phonons. In our test, InAs, InSb and black phosphorus, whose calculated gaps are under 0.1 eV, came within 13% of their measured conductivities. Cu, TiC and θ-TaN came within 15% of the lattice's part in published calculations that have that scattering, but W was 4 times as high. Al was about 2 to 3.5 times as high as published even without it. TiN, HfN, TaC and NbC, which were checked for their high values, were 4 to 9 times as high as published lattice parts.", "The conductivity would be 56% higher without four-phonon scattering, and unchanged in the relaxation-time approximation.", "Our own correction for the longest sound waves, which phono3py's mesh samples poorly, gives 11% of the conductivity.", "Tunnelling isn't calculated again for the mean values without four-phonon scattering, with one isotope of each element and in grains, but is held at 0.11 W/(m K).", "By the fitted force constants, the lowest optical mode at Γ is 21 cm⁻¹, moving the atoms mostly perpendicular to c, with 42% of its kinetic energy on Hg, 26% on Se and 25% on Ag; and the lowest mode of the waves that double the cell, at the zone-boundary point q = (0, 0, 1), is 23 cm⁻¹, moving the atoms mostly perpendicular to c, with 65% of its kinetic energy on Hg, 21% on Se and 13% on Ag. Under 40 cm⁻¹ the fit can be off by tens of cm⁻¹, and can hide a weak instability.", "At 300 K its phonons are strongly damped. Heat then also shifts their frequencies, which is left out, and can change the value by a third or more.", "A separate calculation of its harmonic spectrum, by frozen waves, found no imaginary mode at its own wavevectors."]}, "run_times": {"this_property": ["Drawing of randomly displaced supercells: 2 s on 4 vCPUs (Intel Xeon).", "r²SCAN+rVV10 single point, 112 runs: from 44 s (24 atoms, 36 k-points) to 9.4 min (40 atoms, 30 k-points) on 4 vCPUs, summing to 4.0 h.", "r²SCAN+rVV10 single point, 13 runs: from 3 s (32 atoms, 3×3×3 k-mesh) to 5 s (40 atoms, 60 k-points) on one H100 GPU, summing to 49 s.", "r²SCAN+rVV10 single point, 57 runs: from 18 s (24 atoms, 36 k-points) to 88 s (40 atoms, 30 k-points) on 16 vCPUs, summing to 30 min.", "phono3py and FourPhonon, phonon Boltzmann transport with three-phonon scattering and randomly sampled four-phonon processes, after a fit of force constants to given forces (8 atoms, 1,210 three-phonon q-points): 2.6 min on 16 vCPUs (AMD EPYC).", "Together these used 25 vCPU-hours and 49 s of an H100."]}}